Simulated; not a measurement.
{"formula": "LiPbPuCl6", "space_group": "P-31c", "property": "relaxed structure and formation energy", "method": {"name": "r²SCAN+U (U = 1 eV on Pu)", "program": "dft", "known_error": "On 18 oxides and halides of Np and Pu in our tests, each left out of the fit of its elements' energies, it missed measured formation enthalpies by 0.04 eV per atom on average, but, partly against estimated enthalpies, it put some halides 0.05 to 0.27 too low."}, "notes": ["A learned potential took the relaxation's first steps, and DFT finished it. No distortion of lower symmetry was looked for, except any that an order of spins or orbitals brings, so the crystal may be unstable against one.", "The values with spin–orbit coupling rest on a further run, with no atom moved and the spins started along c. All the others leave it out. Without spin–orbit coupling, the formation energy of a compound of Pb or Bi is probably too low.", "The hull is built from a list of measured and predicted phases of these elements, in the same method. Most of those were relaxed by a learned potential and then loosely by DFT, which in a few left the potential's cell as it was.", "The energies of the metals with a U, and of O₂, F₂ and Cl₂, each have a shift that is fitted to measured formation enthalpies.", "The density takes Pu's mass number as 244.", "The formation energy is relative to bcc Li, fcc Pb, Pu's fitted energy and Cl₂'s fitted energy.", "Our list of phases has no other structure of this formula, so none was compared.", "The moments on plutonium are the spins alone, without the orbital moment, which opposes the spin and is usually as large or larger. The real moments on plutonium, and their order, may be quite different, or they may vanish. With five 5f electrons plutonium's real moment is about 1 μB at most, and with six it is zero, so a larger spin here doesn't mean a larger real moment.", "Plutonium has no stable isotope, so this crystal is radioactive.", "The formation energy isn't corrected for spin–orbit coupling.", "Without spin–orbit coupling, the gap in r²SCAN+U of a compound of Pb, Bi or Po can be far wider than the real one, as it is in PbTe and Bi₂Te₃.", "With spin–orbit coupling a gap in r²SCAN+U is usually too narrow, so it needn't be nearer the real one than the gap without.", "r²SCAN+U can choose the wrong magnetic order, or give one to a crystal that really has none."], "caution": "Some of these results are doubtful; see the notes after them.", "values": {"formation_energy_eV_per_atom": -1.977, "energy_above_hull_meV_per_atom": 35, "band_gap_eV": 1.99, "gap_is_direct": true, "least_direct_gap_eV": 1.99, "density_g_per_cm3": 4.42, "volume_Å3_per_atom": 27.99, "magnetic_order": "ferromagnetic", "kind_of_order_is_decided_in_this_method": false, "net_moment_μB_per_formula_unit": 5.0, "band_gap_with_spin_orbit_eV": 1.8, "dimensions_of_bonding": 3, "is_polar": false, "nearest_neighbours_Å": {"Li–Cl": 2.59, "Pu–Cl": 2.73, "Pb–Cl": 2.91}, "neighbours": {"Li": "6 Cl at 2.59 Å [LiCl₆ octahedron]", "Pb": "6 Cl at 2.91 Å [PbCl₆ octahedron]", "Pu": "6 Cl at 2.73 Å [PuCl₆ octahedron, angles 82 to 93°]", "Cl": "1 Li at 2.59 Å, 1 Pu at 2.73 Å and 1 Pb at 2.91 Å"}, "shortest_distances_of_other_pairs_Å": {"Li–Pu": 3.94}, "lowest_mixture_of_other_formulas": [{"formula": "PuCl3", "space_group": "P6_3/m", "share_of_atoms": 0.444, "formation_energy_eV_per_atom": -2.461, "structure_is_from": "the Materials Project"}, {"formula": "PbCl2", "space_group": "Pnma", "share_of_atoms": 0.333, "formation_energy_eV_per_atom": -1.383, "structure_is_from": "the Materials Project"}, {"formula": "LiCl", "space_group": "Fm-3m", "share_of_atoms": 0.222, "formation_energy_eV_per_atom": -2.059, "structure_is_from": "the Materials Project"}], "energy_above_that_mixture_meV_per_atom": 35}, "structure": {"cell": {"a": 6.82, "c": 12.508}, "sites": [["Li", "2c", "1/3", "2/3", 0.25], ["Pb", "2b", 0, 0, 0], ["Pu", "2d", "2/3", "1/3", 0.25], ["Cl", "12i", 0.0161, 0.3599, 0.1315]], "relaxed_in": "r²SCAN+U (U = 1 eV on Pu)", "before_relaxation": {"source": "a calculated one from the Alexandria database", "space_group": "P-31c", "cell": {"a": 6.86, "c": 12.594}, "sites": [["Li", "2c", "1/3", "2/3", 0.25], ["Pb", "2b", 0, 0, 0], ["Pu", "2d", "2/3", "1/3", 0.25], ["Cl", "12i", 0.0125, 0.3578, 0.1329]]}}, "notes_on_the_results": {"notes": ["The lowest orders that were compared lie within 1 meV per magnetic atom of each other, so in this method the crystal would order only below about 10 K, if at all, unless other pairs of spins couple more strongly.", "Through its 6 Cl, Li shares edges with 3 Pu, and corners with 6 Pb. Through its 6 Cl, Pb shares corners with 6 Li and 6 Pu. Through its 6 Cl, Pu shares edges with 3 Li, and corners with 6 Pb.", "The magnetic order is undecided, since the lowest states are too close to rank with confidence.", "An order of the f orbitals strains the crystal by up to 0.5% and shifts atoms by up to 0.01 Å, which is averaged out in the structure that is given. Before that averaging, Pu has 6 Cl (4 at 2.73 and 2 at 2.75 Å).", "Occupations of the f shells' natural orbitals, out of 1 for each spin, with U = 1 eV on Pu: Pu, majority 1.00, 0.99 × 4, 0.07, 0.06 and minority 0.04 × 2, 0.03, 0.02, 0.01 × 2, 0.00. These 5f orbitals are found without spin–orbit coupling, which would mix them, so the real states are combinations of them.", "The electrons with a U may settle in several states, and this is the lowest that a search found in this cell. The orbitals with a U have less symmetry than the starting structure, and the atoms were free to follow.", "The band gap is direct, at M. Both edges of the gap belong to the majority spin. The valence bands are as high at L, to within 0.01 eV."]}, "run_times": {"relaxation_and_ground_state": ["The learned potential PET-OMat, first guess at the structure, which DFT may not use (18 atoms): 7 s on 4 vCPUs (Intel Xeon).", "r²SCAN+U single point, 15 runs (18 atoms, spin-polarised): from 47 s (12 k-points, light settings) to 19 min (32 k-points) on 4 vCPUs (Intel Xeon), summing to 59 min.", "r²SCAN+U single point, 8 runs (36 atoms, 12 k-points, spin-polarised, light settings): 25 to 33 s each on 16 vCPUs (Intel Xeon), summing to 4.0 min.", "r²SCAN+U search for the lowest filling of the orbitals, 3 runs (18 atoms, spin-polarised, light settings): from 38 s (9 k-points) to 7.8 min (12 k-points) on 4 vCPUs (Intel Xeon), summing to 12 min.", "r²SCAN+U relaxation, 5 runs (18 atoms, spin-polarised): from 93 s (24 k-points, 6 steps) to 8.3 min (24 k-points, 9 steps) on 16 vCPUs, summing to 20 min.", "r²SCAN+U single point with band energies, 3 runs (18 atoms, spin-polarised): from 44 s (18 k-points, bands at 16 k-points) to 1.8 min (75 k-points, bands at 55 k-points) on 16 vCPUs (Intel Xeon), summing to 3.8 min.", "r²SCAN+U+SOC single point with band energies, 2 runs (18 atoms, 18 k-points): 5.3 min (bands at 16 k-points) and 19 min (with a search for the band edges over many further k-points) on 16 vCPUs (Intel Xeon).", "Together these used 19 vCPU-hours."]}}